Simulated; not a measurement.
{"formula": "InVO4", "space_group": "P2/c", "property": "elastic stiffness", "method": {"name": "r²SCAN, from the stresses under strains of about 1% with the atoms relaxed, at 0 K", "program": "dft", "known_error": "In our tests of r²SCAN on semiconductors and insulators without moments, the bulk modulus was typically 6% from the measured one (167 crystals), and the shear modulus 4%, mostly too high (57)."}, "notes": ["The constants are the independent ones, in Voigt's notation, with x along a and y in the plane of a and b.", "The remaining notes are on the crystal's structure and ground state.", "A real form can lie above another if it is made at high pressure or temperature. DFT can also misrank two forms, as r²SCAN puts rutile above anatase, and hcp Co above bcc.", "The gap in r²SCAN is typically 20 to 30% too narrow, by our tests."], "structure": {"cell": {"a": 4.737, "b": 5.631, "c": 4.942, "beta": 92.14}, "sites": [["In", "2e", 0, 0.2005, 0.25], ["V", "2f", 0.5, 0.681, 0.25], ["O", "4g", 0.2515, 0.1235, 0.6111], ["O", "4g", 0.2897, 0.4033, 0.0441]], "relaxed_in": "r²SCAN", "starting_structure": "a calculated one from the Materials Project"}, "values": {"bulk_modulus_GPa": null, "shear_modulus_GPa": null, "young_modulus_GPa": null, "poisson_ratio": null, "elastically_stable": false, "elastic_constants_GPa": {"C11": 300, "C12": 135, "C13": 150, "C22": 233, "C23": 115, "C33": 318, "C44": 49.7, "C55": 89.9, "C66": 1.0, "C15": -1.3, "C25": -36.0, "C35": 5.2, "C46": -48.2}, "density_g_per_cm3": 5.79}, "measured": ["Measured on InVO4 (phase not stated): density 4.61 g/cm³ (crystalline phase)."], "ground_state": {"method": "r²SCAN", "program": "dft", "energy_above_hull_meV_per_atom": 57, "magnetic_order": "none"}, "notes_on_the_results": {"notes": ["The crystal is mechanically unstable, and has no moduli: a strain in the proportions ε₄ = 0.6, ε₆ = 1 lowers its energy.", "The remaining notes are on the crystal's structure and ground state.", "The crystal lies 57 meV per atom above another structure of this formula, a measured one (COD 2106117) in space group Cmcm."]}, "run_times": {"this_property": ["r²SCAN relaxation in a fixed cell for the elastic constants, 9 runs (12 atoms, 150 k-points): from 8 s (2 steps) to 71 s (8 steps) on 16 vCPUs (Intel Xeon), summing to 5.0 min."]}}